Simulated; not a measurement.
{"formula": "U3Pd3Sb4", "space_group": "I-43d", "property": "Bader charges", "method": {"name": "r²SCAN, with Bader's analysis of the density", "program": "our DFT code", "known_error": "In our tests on over 100 crystals, our DFT code's and VASP's mean charges of an element differed by 0.01 e in the median, and by about 0.3 e at most, in perchlorates, where our DFT code's match a calculation with all the electrons."}, "notes": ["A Bader charge is not an oxidation state: in a salt it's usually smaller, and in an alloy it also counts how the atoms share the space.", "Our own script averages the atoms' charges, and gives any maximum of the density on a bond between two like atoms of a non-metal or metalloid to those atoms.", "The values leave out spin–orbit coupling.", "The remaining notes are on the crystal's structure and ground state.", "A partly filled 5f shell has several states in r²SCAN, and a calculation can end in one that is up to 0.1 eV per atom above the lowest, with another gap and another ranking of the magnetic orders.", "The ground state's moments on uranium are the spins alone, without the orbital moments that spin–orbit coupling brings. The real moments on uranium, and their order, may be quite different, or they may vanish.", "The ground state's band edges weren't searched for again with spin–orbit coupling, so its gap with that may be too wide. The ground state's two gaps alone don't show whether spin–orbit coupling has inverted the bands.", "r²SCAN can choose the wrong magnetic order, or give one to a crystal that really has none."], "caution": "The crystal's structure or ground state is in some doubt; see the notes after the results.", "structure": {"cell": {"a": 9.782}, "sites": [["U", "12a", 0.375, 0, 0.25], ["Pd", "12b", 0.875, 0, 0.25], ["Sb", "16c", 0.0845, 0.0845, 0.0845]], "relaxed_in": "r²SCAN", "starting_structure": "a calculated one from the Materials Project"}, "values": {"mean_charges_e": {"U": 1.62, "Pd": -0.93, "Sb": -0.52}, "mean_basin_volumes_Å3": {"U": 21.9, "Pd": 20.0, "Sb": 27.1}}, "ground_state": {"method": "r²SCAN", "program": "our DFT code", "energy_above_hull_meV_per_atom": 0, "magnetic_order": "antiferromagnetic"}, "notes_on_the_results": {"notes": ["The remaining notes are on the crystal's structure and ground state.", "In its magnetic order, a distortion shifts atoms by up to 0.04 Å, which is averaged out in the structure that is given.", "Without spin–orbit coupling, a narrow gap in r²SCAN of a compound of Sb, Te, Hg or Tl can be too wide as well as too narrow."]}, "run_times": {"this_property": ["Our DFT code, r²SCAN single point with Bader charges (40 atoms, 108 k-points, spin-polarised): 7.2 min on 16 vCPUs (Intel Xeon)."]}}